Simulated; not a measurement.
{"formula": "LaIr6Si4", "space_group": "P-6m2", "property": "Mössbauer parameters", "of": {"nucleus": "193Ir"}, "method": {"name": "r²SCAN", "program": "dft", "known_error": "These runs use's own PAW data, which differ from the ground state's."}, "notes": ["Spin–orbit coupling is left out, which can move the gradients at and beside Ir. In our tests it moved some heavy elements' by next to nothing, and Bi's in Bi₂Se₃ by over half."], "structure": {"cell": {"a": 7.019, "c": 3.868}, "sites": [["La", "1a", 0, 0, 0], ["Ir", "3j", 0.5325, 0.4675, 0], ["Ir", "3k", 0.2001, 0.7999, 0.5], ["Si", "1c", "1/3", "2/3", 0], ["Si", "3k", 0.8001, 0.1999, 0.5]], "relaxed_in": "r²SCAN", "starting_structure": "a calculated one from the Alexandria database"}, "values": {"sites": {"Ir1": {"isomer_shift_mm_per_s": -0.68, "quadrupole_splitting_mm_per_s": 1.91, "Vzz_1e21_V_per_m2": 12.4, "asymmetry": 0.06, "Vzz_axis": "at right angles to c"}, "Ir2": {"isomer_shift_mm_per_s": -0.45, "quadrupole_splitting_mm_per_s": 1.47, "Vzz_1e21_V_per_m2": 9.45, "asymmetry": 0.25, "Vzz_axis": "along c"}}, "mean_isomer_shift_mm_per_s": -0.56}, "ground_state": {"method": "r²SCAN", "program": "dft", "energy_above_hull_meV_per_atom": 0, "magnetic_order": "none"}, "notes_on_the_results": {"notes": ["The parameters are for atoms at rest. Velocities are for the γ ray of 73 keV. The splitting has the sign of eQVzz, for the ground level's tabulated quadrupole moment Q of +751 mb (Stone, IAEA, INDC(NDS)-0833, 2021). A site's number counts its element's sites in the structure's order.", "By Löwdin's projections in the DFT code, Ir1's d orbitals hold 8.06 electrons, and dxy + dx²−y² − (dxz + dyz)/2 − dz² is +0.04, with z along the axis of Vzz; Ir2's d orbitals hold 8.09 electrons, and dxy + dx²−y² − (dxz + dyz)/2 − dz² is −0.06, with z along the axis of Vzz. These counts move charge from anions to cations, so they compare only between sites with like neighbours, and to about 0.03 electron. A positive imbalance makes Vzz more positive, but uneven p orbitals, which aren't counted, often outweigh it.", "The isomer shift is against Ir metal, from the density at the nucleus by a straight line that is fitted to the measured shifts of 7 sites. So few sites make the known error itself unsure, and five of them are complex ions, which we calculated in salts of our own choice."]}, "run_times": {"this_property": ["r²SCAN single point with electric field gradients (11 atoms, 1,377 k-points): 1.9 min on 4 vCPUs (Intel Xeon).", "r²SCAN single point with electric field gradients on a coarser k-mesh as a check (11 atoms, 637 k-points): 63 s on 4 vCPUs (Intel Xeon).", "r²SCAN single point (11 atoms, 637 k-points): 28 s on 4 vCPUs (AMD EPYC).", "Together these used 13 vCPU-minutes."]}}